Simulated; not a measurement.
{"material": "Pd(001) on SrF₂(111) (fluorite structure)", "family": "metal films on oxides and halides", "design": {"metal": "Pd(001)", "substrate": "SrF2(111)"}, "interface": "Pd(001) on SrF₂(111) (fluorite structure)", "metal_structure": "fcc", "model": "A clean film on a clean face, at 0 K. It is strained to a common cell with at least six of its atoms to a layer, and never to a smaller one or a multiple of that, even where the two lattices match, so it usually meets the face at many different sites. The work of adhesion is the work to part them, or twice the metal's surface energy if that is less. The contact angle follows from it by the Young–Dupré equation.", "method": "r²SCAN+rVV10 with PAW at 450 eV, in the DFT code. The learned potential PET-MAD searched for the face's reconstruction and the film's placing, and DFT relaxed the lowest that it found, with the ceramic's lower half held and the film's outer layers rigid. There is no dipole correction. Each material's crystal and surface energy, and an insulator's band edges, were calculated once beforehand, and aren't among this design's timed runs.", "check_against_measurements": {"summary": "The work of adhesion was compared with published wetting, mostly read at second hand (Harding 1970, Ogino 1973, Li 1992, Gladkikh 2015, and others). Nearly all is of liquid drops, whose works were divided by 0.78, the median ratio of the liquids' measured tensions to the calculated surface energies. On 46 pairs, changes were 0.73 J/m² off, against 0.84 for predicting none, but changes of substrate alone were no better than predicting none, and Fe, Co and Ni on silica came out about 1 J/m² too low. So the least change is supported only for a change of metal. A single contact angle, fitted to all pairs, does better, at 0.60. Pairs that reacted in the laboratory were left out, though some are allowed here, such as Ti on MgO. The angle was not scored, and the height and the barrier are unchecked. Three pairs that were found later, on Y₂O₃ and BaTiO₃, were missed by 0.4 to 0.6 J/m², and leave those figures nearly as they are. Only 16 of the listed crystals were compared, so the rest are unchecked, as are films of Sb, Bi and compounds.", "properties": {"work of adhesion": {"bar": "missed, with an error in a change of 0.73 J/m² where at most 0.45 was allowed, and 73% of signs right where 80% were needed", "least_change_taken_as_resolved": "0.8 J/m²"}}, "failed": {"a work of adhesion's change between two substrates": "an error in a change of 0.68 J/m², against a bar of 0.45 and 0.60 for predicting no change"}}, "work_of_adhesion_J_per_m2": 0.61, "work_to_part_J_per_m2": 0.61, "work_to_part_before_sides_relax_J_per_m2": 0.63, "work_to_part_by_PET_MAD_J_per_m2": 0.31, "given_back_as_sides_relax_J_per_m2": {"film": 0.01, "ceramic": 0.01}, "contact_angle_degrees": 135, "metal_surface_energy_J_per_m2": 2.1, "ceramic_surface_energy_mean_of_both_faces_J_per_m2": 0.53, "first_layer_above_highest_ceramic_atom_angstrom": 2.33, "first_layer_to_nearest_ceramic_atom": {"Pd–F": {"least_angstrom": 2.32, "mean_angstrom": 2.81, "film_atoms": 15, "film_atoms_near_the_least": 6, "near_means_within_angstrom": 0.35}, "Pd–Sr": {"least_angstrom": 3.26, "mean_angstrom": 3.5, "film_atoms": 15, "film_atoms_near_the_least": 11, "near_means_within_angstrom": 0.35}}, "in_the_top_angstrom_of_a_cell_of_the_bare_face": "1 F and 1 Sr", "area_angstrom2": 115.1, "film_principal_strains": [0.026, -0.0127], "angle_as_laid_between_film_shortest_in_plane_bond_and_face_shortest_repeat_degrees": 0.0, "k_mesh": [3, 2, 1], "electron_barrier_with_HSE06_edges_eV": 4.11, "ceramic_HSE06_gap_on_its_mesh_eV": 9.11, "barrier_range_over_the_middle_atoms_eV": 0.1, "barrier_definition": "The bulk's HSE06 conduction edge, lined up on the electrostatic potential at the slab's middle atoms, less the slab's r²SCAN+rVV10 Fermi level. The range is the span of those atoms' line-ups. That span is between single sites of a thin, relaxed slab, and isn't the mean's error. In 173 test designs the innermost atoms alone moved the mean by at most about 0.25 eV.", "bulk_HSE06_and_r2SCAN_edges_seconds_on_16_CPUs": 8, "structure_relaxed_by_PET_MAD": {"cell_angstrom": [[8.151, 0.0, 0.0], [0.0, 14.117, 0.0], [0.0, 0.0, 27.513]], "elements": ["F", "F", "F", "F", "F", "F", "F", "F", "Sr", "Sr", "Sr", "Sr", "Sr", "Sr", "Sr", "Sr", "F", "F", "F", "F", "F", "F", "F", "F", "F", "F", "F", "F", "F", "F", "F", "F", "Sr", "Sr", "Sr", "Sr", "Sr", "Sr", "Sr", "Sr", "F", "F", "F", "F", "F", "F", "F", "F", "F", "F", "F", "F", "F", "F", "F", "F", "Sr", "Sr", "Sr", "Sr", "Sr", "Sr", "Sr", "Sr", "F", "F", "F", "F", "F", "F", "F", "F", "Pd", "Pd", "Pd", "Pd", "Pd", "Pd", "Pd", "Pd", "Pd", "Pd", "Pd", "Pd", "Pd", "Pd", "Pd", "Pd", "Pd", "Pd", "Pd", "Pd", "Pd", "Pd", "Pd", "Pd", "Pd", "Pd", "Pd", "Pd", "Pd", "Pd", "Pd", "Pd", "Pd", "Pd", "Pd", "Pd", "Pd", "Pd", "Pd", "Pd", "Pd", "Pd", "Pd", "Pd", "Pd", "Pd", "Pd", "Pd", "Pd", "Pd", "Pd", "Pd", "Pd", "Pd", "Pd", "Pd", "Pd", "Pd", "Pd", "Pd"], "positions_angstrom": [[4.082, 9.411, 5.5], [6.12, 12.94, 5.5], [4.082, 2.352, 5.5], [6.12, 5.882, 5.5], [0.007, 9.411, 5.5], [2.044, 12.94, 5.5], [0.007, 2.352, 5.5], [2.044, 5.882, 5.5], [2.042, 8.235, 6.324], [4.08, 11.764, 6.324], [2.042, 1.176, 6.324], [4.08, 4.706, 6.324], [6.117, 8.235, 6.324], [0.004, 11.764, 6.324], [6.117, 1.176, 6.324], [0.004, 4.706, 6.324], [0.005, 7.059, 7.172], [2.043, 10.589, 7.172], [0.005, 0.001, 7.172], [2.043, 3.53, 7.172], [4.081, 7.059, 7.172], [6.118, 10.589, 7.172], [4.081, 0.001, 7.172], [6.118, 3.53, 7.172], [2.039, 8.234, 8.812], [4.077, 11.764, 8.812], [2.039, 1.176, 8.812], [4.077, 4.705, 8.812], [6.114, 8.234, 8.812], [0.002, 11.764, 8.812], [6.114, 1.176, 8.812], [0.002, 4.705, 8.812], [0.0, 7.059, 9.662], [2.038, 10.588, 9.662], [0.0, 0.0, 9.662], [2.038, 3.529, 9.662], [4.075, 7.059, 9.662], [6.113, 10.588, 9.662], [4.075, 0.0, 9.662], [6.113, 3.529, 9.662], [4.076, 9.408, 10.536], [6.112, 12.938, 10.533], [4.079, 2.349, 10.532], [6.113, 5.879, 10.531], [-0.001, 9.416, 10.534], [2.039, 12.943, 10.53], [-0.0, 2.362, 10.515], [2.043, 5.887, 10.523], [-0.004, 7.051, 12.173], [2.06, 10.582, 12.188], [-0.006, 14.139, 12.17], [2.048, 3.533, 12.168], [4.094, 7.067, 12.195], [6.088, 10.575, 12.199], [4.077, 14.123, 12.196], [6.111, 3.534, 12.186], [4.068, 9.414, 13.045], [6.125, 12.934, 13.023], [4.068, 2.337, 13.018], [6.128, 5.874, 13.017], [8.149, 9.418, 13.019], [2.026, 12.945, 13.018], [8.152, 2.376, 12.984], [2.05, 5.896, 12.992], [2.003, 8.205, 13.87], [4.063, 11.812, 13.932], [1.988, 1.205, 13.882], [4.072, 4.695, 13.826], [6.134, 8.199, 13.901], [0.009, 11.763, 13.796], [6.136, 1.203, 13.869], [0.052, 4.708, 13.876], [6.52, 15.853, 16.121], [6.515, 13.022, 16.293], [6.512, 10.227, 16.244], [6.516, 7.393, 16.125], [6.493, 18.669, 16.216], [3.819, 15.864, 16.264], [3.803, 13.039, 16.184], [3.796, 10.168, 16.265], [3.802, 7.364, 16.215], [3.793, 18.677, 16.119], [9.261, 15.833, 16.139], [9.224, 13.013, 16.251], [9.234, 10.211, 16.246], [9.24, 7.393, 16.146], [9.215, 18.673, 16.122], [7.873, 17.237, 18.093], [7.878, 14.47, 18.137], [7.873, 11.605, 18.166], [7.869, 8.775, 18.135], [7.868, 5.992, 18.09], [5.158, 17.273, 18.135], [5.157, 14.445, 18.148], [5.144, 11.613, 18.158], [5.162, 8.774, 18.144], [5.15, 5.968, 18.125], [2.424, 17.293, 18.11], [2.442, 14.432, 18.133], [2.441, 11.618, 18.153], [2.431, 8.771, 18.144], [2.425, 5.946, 18.111], [6.51, 15.849, 20.067], [6.51, 13.026, 20.067], [6.51, 10.202, 20.067], [6.51, 7.379, 20.067], [6.51, 18.672, 20.067], [3.793, 15.849, 20.067], [3.793, 13.026, 20.067], [3.793, 10.202, 20.067], [3.793, 7.379, 20.067], [3.793, 18.672, 20.067], [9.227, 15.849, 20.067], [9.227, 13.026, 20.067], [9.227, 10.202, 20.067], [9.227, 7.379, 20.067], [9.227, 18.672, 20.067], [7.869, 17.261, 22.013], [7.869, 14.437, 22.013], [7.869, 11.614, 22.013], [7.869, 8.79, 22.013], [7.869, 5.967, 22.013], [5.152, 17.261, 22.013], [5.152, 14.437, 22.013], [5.152, 11.614, 22.013], [5.152, 8.79, 22.013], [5.152, 5.967, 22.013], [2.435, 17.261, 22.013], [2.435, 14.437, 22.013], [2.435, 11.614, 22.013], [2.435, 8.79, 22.013], [2.435, 5.967, 22.013]]}, "structure_relaxed_by_DFT": {"cell_angstrom": [[8.151, 0.0, 0.0], [0.0, 14.117, 0.0], [0.0, 0.0, 27.513]], "elements": ["F", "F", "F", "F", "F", "F", "F", "F", "Sr", "Sr", "Sr", "Sr", "Sr", "Sr", "Sr", "Sr", "F", "F", "F", "F", "F", "F", "F", "F", "F", "F", "F", "F", "F", "F", "F", "F", "Sr", "Sr", "Sr", "Sr", "Sr", "Sr", "Sr", "Sr", "F", "F", "F", "F", "F", "F", "F", "F", "F", "F", "F", "F", "F", "F", "F", "F", "Sr", "Sr", "Sr", "Sr", "Sr", "Sr", "Sr", "Sr", "F", "F", "F", "F", "F", "F", "F", "F", "Pd", "Pd", "Pd", "Pd", "Pd", "Pd", "Pd", "Pd", "Pd", "Pd", "Pd", "Pd", "Pd", "Pd", "Pd", "Pd", "Pd", "Pd", "Pd", "Pd", "Pd", "Pd", "Pd", "Pd", "Pd", "Pd", "Pd", "Pd", "Pd", "Pd", "Pd", "Pd", "Pd", "Pd", "Pd", "Pd", "Pd", "Pd", "Pd", "Pd", "Pd", "Pd", "Pd", "Pd", "Pd", "Pd", "Pd", "Pd", "Pd", "Pd", "Pd", "Pd", "Pd", "Pd", "Pd", "Pd", "Pd", "Pd", "Pd", "Pd"], "positions_angstrom": [[4.082, 9.411, 5.5], [6.12, 12.94, 5.5], [4.082, 2.352, 5.5], [6.12, 5.882, 5.5], [0.007, 9.411, 5.5], [2.044, 12.94, 5.5], [0.007, 2.352, 5.5], [2.044, 5.882, 5.5], [2.042, 8.235, 6.324], [4.08, 11.764, 6.324], [2.042, 1.176, 6.324], [4.08, 4.706, 6.324], [6.117, 8.235, 6.324], [0.004, 11.764, 6.324], [6.117, 1.176, 6.324], [0.004, 4.706, 6.324], [0.005, 7.059, 7.172], [2.043, 10.589, 7.172], [0.005, 0.001, 7.172], [2.043, 3.53, 7.172], [4.081, 7.059, 7.172], [6.118, 10.589, 7.172], [4.081, 0.001, 7.172], [6.118, 3.53, 7.172], [2.039, 8.234, 8.812], [4.077, 11.764, 8.812], [2.039, 1.176, 8.812], [4.077, 4.705, 8.812], [6.114, 8.234, 8.812], [0.002, 11.764, 8.812], [6.114, 1.176, 8.812], [0.002, 4.705, 8.812], [0.0, 7.059, 9.662], [2.038, 10.588, 9.662], [0.0, 0.0, 9.662], [2.038, 3.529, 9.662], [4.075, 7.059, 9.662], [6.113, 10.588, 9.662], [4.075, 0.0, 9.662], [6.113, 3.529, 9.662], [4.076, 9.403, 10.515], [6.111, 12.936, 10.515], [4.076, 2.351, 10.512], [6.113, 5.876, 10.511], [-0.0, 9.412, 10.514], [2.038, 12.945, 10.511], [-0.0, 2.36, 10.502], [2.04, 5.885, 10.51], [-0.01, 7.047, 12.146], [2.06, 10.58, 12.148], [-0.012, 14.137, 12.144], [2.044, 3.534, 12.144], [4.093, 7.054, 12.164], [6.091, 10.569, 12.162], [4.08, 14.125, 12.16], [6.105, 3.531, 12.157], [4.071, 9.404, 13.029], [6.114, 12.928, 13.015], [4.063, 2.343, 13.005], [6.125, 5.871, 13.006], [8.156, 9.416, 13.009], [2.029, 12.944, 13.005], [8.151, 2.366, 12.986], [2.038, 5.892, 12.996], [2.017, 8.212, 13.768], [4.056, 11.781, 13.827], [2.006, 1.202, 13.799], [4.064, 4.698, 13.78], [6.144, 8.201, 13.835], [0.009, 11.766, 13.713], [6.128, 1.203, 13.81], [0.028, 4.696, 13.803], [6.501, 15.846, 16.087], [6.515, 13.011, 16.25], [6.508, 10.226, 16.2], [6.5, 7.371, 16.106], [6.496, 18.67, 16.197], [3.795, 15.84, 16.236], [3.8, 13.039, 16.15], [3.791, 10.187, 16.217], [3.788, 7.39, 16.195], [3.79, 18.664, 16.08], [9.231, 15.827, 16.129], [9.225, 13.011, 16.212], [9.226, 10.208, 16.203], [9.222, 7.388, 16.142], [9.225, 18.669, 16.119], [7.871, 17.232, 18.054], [7.871, 14.468, 18.084], [7.872, 11.602, 18.109], [7.864, 8.771, 18.08], [7.868, 5.982, 18.057], [5.154, 17.266, 18.075], [5.155, 14.442, 18.092], [5.146, 11.613, 18.102], [5.158, 8.777, 18.088], [5.149, 5.963, 18.07], [2.427, 17.291, 18.062], [2.434, 14.427, 18.088], [2.44, 11.62, 18.098], [2.429, 8.778, 18.091], [2.429, 5.941, 18.062], [6.511, 15.848, 19.992], [6.511, 13.024, 19.992], [6.511, 10.201, 19.992], [6.511, 7.377, 19.992], [6.511, 18.671, 19.992], [3.794, 15.848, 19.992], [3.794, 13.024, 19.992], [3.794, 10.201, 19.992], [3.794, 7.377, 19.992], [3.794, 18.671, 19.992], [9.228, 15.848, 19.992], [9.228, 13.024, 19.992], [9.228, 10.201, 19.992], [9.228, 7.377, 19.992], [9.228, 18.671, 19.992], [7.87, 17.259, 21.938], [7.87, 14.436, 21.938], [7.87, 11.612, 21.938], [7.87, 8.789, 21.938], [7.87, 5.966, 21.938], [5.153, 17.259, 21.938], [5.153, 14.436, 21.938], [5.153, 11.612, 21.938], [5.153, 8.789, 21.938], [5.153, 5.966, 21.938], [2.436, 17.259, 21.938], [2.436, 14.436, 21.938], [2.436, 11.612, 21.938], [2.436, 8.789, 21.938], [2.436, 5.966, 21.938]]}, "run_times": ["search of a film's placings with PET-MAD (132 atoms): 62 s on 16 vCPUs (AMD EPYC).", "r²SCAN+rVV10 relaxation of a slab, 5 runs (60 to 132 atoms): 30 to 360 s each on 16 vCPUs (AMD EPYC, Intel Xeon).", "r²SCAN+rVV10 levels of a slab (132 atoms): 91 s on 16 vCPUs (AMD EPYC)."]}